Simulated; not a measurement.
{"formula": "Ca2Ir", "space_group": "I4/mcm", "property": "orbital make-up of the electronic states", "method": {"name": "r²SCAN, with Löwdin's projections of the states", "program": "our DFT code", "known_error": "In our tests on 61 crystals, our DFT code and VASP agreed within 0.05 eV on a centre and 1 point on a share nine times in ten, but another choice of orbitals often changes a share by 10 to 60% of itself, and typically moves a centre by 0.1 eV, or by 0.3 for an early metal's d and 0.7 for a metal's p."}, "notes": ["Our DFT code projects the states on free atoms' orbitals, made orthogonal by Löwdin's method, and our own script averages over energy, so counts and shares are approximate.", "A shell's centre is the mean energy of the middle 80% of its filled states, over all its element's atoms, and its marks are the means around their 10% and 90% points. Its count includes its share of the bonds, so a formally empty shell has one too.", "Energies are from the Fermi level, and states are counted down to −12 eV. A shell may have gaps between its marks, so its centre is a mean and needn't be a level. Weight in a distant band can pull a mark far out, and the centre too.", "Densities of states are of both spins, and are converged to about 5%, except beside narrow peaks and in dips. Those at the Fermi level are averaged over about 0.1 eV, so beside a steep edge they take in its tail.", "The rest of the states lies in shells that aren't named, such as most elements' outer s, or in no orbital, as between the atoms. Most metals' empty p shells aren't projected on, so their neighbours' counts and shares take in part of that weight.", "The empty d shell of Ca is projected on for the shares, and not for the counts.", "The d shell of Ca is wide enough to take in part of the neighbours' states, so its weight at the Fermi level can be too high.", "These states are calculated without spin–orbit coupling, which would split Ir 5d."], "values": {"filled_shells": {"Ir 5d": {"electrons_per_atom": 8.8, "centre_eV": -1.71, "lower_mark_eV": -2.5, "upper_mark_eV": -0.6}}, "states_at_the_fermi_level_per_eV_per_atom": 0.53, "mean_states_per_eV_per_atom_in_ranges_from_the_fermi_level": {"−1.5 to 0 eV": 0.92, "−0.3 to 0 eV": 0.57, "0 to 0.3 eV": 0.49, "0 to 1.5 eV": 0.51}, "shares_at_the_fermi_level_percent": {"Ca 3d": 44, "Ir 5d": 22, "the rest": 34}, "states_at_the_fermi_level_per_eV_per_atom_of_its_element": {"Ca 3d": 0.35, "Ir 5d": 0.35}}, "structure": {"cell": {"a": 6.996, "c": 6.167}, "sites": [["Ca", "8h", 0.187, 0.687, 0], ["Ir", "4a", 0, 0, 0.25]], "relaxed_in": "r²SCAN", "starting_structure": "a calculated one from the Alexandria database"}, "ground_state": {"method": "r²SCAN", "program": "our DFT code", "energy_above_hull_meV_per_atom": 53, "magnetic_order": "none"}, "notes_on_the_results": {"notes": ["Within 1.5 eV of the Fermi level the density of states, per eV and atom and averaged over about 0.1 eV, is highest (1.92) at the lower end of that range. Within 1.5 eV of the Fermi level it is lowest (0.35) at +0.40 eV."]}, "run_times": {"this_property": ["Our DFT code, r²SCAN single point with density of states, 2 runs (6 atoms, 8×8×8 k-mesh, 14×14×14 k-mesh for the density of states): 10 to 11 s each on 16 vCPUs (AMD EPYC).", "Of these, the runs added for the analysis of the shells (methods run: r²SCAN) used 2.9 vCPU-minutes.", "Of these, the runs added for the analysis of the Fermi level (methods run: r²SCAN) used 2.7 vCPU-minutes.", "A calculation may also rest on runs that weren't added for it."]}}